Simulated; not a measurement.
{"formula": "Sr2Mg3AlSn4", "space_group": "P-4m2", "property": "Mössbauer parameters", "of": {"nucleus": "119Sn"}, "method": {"name": "r²SCAN", "program": "dft", "known_error": "In our tests its isomer shifts missed 27 measured ones by 0.12 mm/s on average, and its splittings were typically a quarter off, and too large for tin(II)."}, "notes": ["The parameters are for atoms at rest. Velocities are for the γ ray of 23.87 keV. The splitting has the sign of eQVzz, for the excited level's tabulated quadrupole moment Q of −132 mb (Stone, IAEA, INDC(NDS)-0833, 2021). A site's number counts its element's sites in the structure's order.", "The isomer shift is against CaSnO₃ or SnO₂, from the density at the nucleus by a straight line that is fitted to the measured shifts of 27 sites. How well it ranks similar crystals hasn't been tested.", "Spin–orbit coupling is left out, which can move the gradients at and beside Sn. In our tests it moved some heavy elements' by next to nothing, and Bi's in Bi₂Se₃ by over half."], "structure": {"cell": {"a": 4.852, "c": 11.707}, "sites": [["Sr", "2g", 0, 0.5, 0.2585], ["Mg", "1a", 0, 0, 0], ["Mg", "2g", 0, 0.5, 0.6313], ["Al", "1b", 0.5, 0.5, 0], ["Sn", "1c", 0.5, 0.5, 0.5], ["Sn", "1d", 0, 0, 0.5], ["Sn", "2g", 0, 0.5, 0.868]], "relaxed_in": "r²SCAN", "starting_structure": "a calculated one from the Alexandria database"}, "values": {"sites": {"Sn1": {"isomer_shift_mm_per_s": 2.23, "quadrupole_splitting_mm_per_s": 1.54, "Vzz_1e21_V_per_m2": -18.6, "asymmetry": 0, "Vzz_axis": "along c"}, "Sn2": {"isomer_shift_mm_per_s": 2.23, "quadrupole_splitting_mm_per_s": 1.67, "Vzz_1e21_V_per_m2": -20.2, "asymmetry": 0, "Vzz_axis": "along c"}, "Sn3": {"isomer_shift_mm_per_s": 1.81, "quadrupole_splitting_mm_per_s": -1.06, "Vzz_1e21_V_per_m2": 12.3, "asymmetry": 0.5, "Vzz_axis": "at right angles to c"}}, "mean_isomer_shift_mm_per_s": 2.02}, "ground_state": {"method": "r²SCAN", "program": "dft", "energy_above_hull_meV_per_atom": 58, "magnetic_order": "none"}, "notes_on_the_results": {"notes": ["By Löwdin's projections, Sn1's valence shell holds 1.61 s and 3.37 p electrons, of which the p orbital along the axis of Vzz holds 1.35 electrons, and the two across it 1.01 each on average; Sn2's valence shell holds 1.61 s and 3.37 p electrons, of which the p orbital along the axis of Vzz holds 1.36 electrons, and the two across it 1.00 each on average; Sn3's valence shell holds 1.42 s and 3.62 p electrons, of which the p orbital along the axis of Vzz holds 1.00 electrons, and the two across it 1.31 each on average. These counts move charge from anions to cations, so they compare only between sites with like neighbours, and to about 0.03 electron. In our tests such counts followed large changes of a gradient, but not always those of about 10%. In a few test crystals an s electron was worth about +3.6 mm/s of shift, and a p electron −0.4."]}, "run_times": {"this_property": ["r²SCAN single point with electric field gradients, 2 runs (10 atoms): 14 s (726 k-points) and 21 s (1,440 k-points) on 16 vCPUs (AMD EPYC).", "r²SCAN single point (10 atoms, 294 k-points): 28 s on 4 vCPUs (AMD EPYC).", "Together these used 11 vCPU-minutes."]}}